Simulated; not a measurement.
{"formula": "HfRhBi", "space_group": "F-43m", "property": "Bader charges", "method": {"name": "r²SCAN, with Bader's analysis of the density", "program": "our DFT code", "known_error": "In our tests on over 100 crystals, our DFT code's and VASP's mean charges of an element differed by 0.01 e in the median, and by about 0.3 e at most, in perchlorates, where our DFT code's match a calculation with all the electrons."}, "notes": ["A Bader charge is not an oxidation state: in a salt it's usually smaller, and in an alloy it also counts how the atoms share the space.", "Our own script averages the atoms' charges, and gives any maximum of the density on a bond between two like atoms of a non-metal or metalloid to those atoms.", "The values leave out spin–orbit coupling.", "The remaining notes are on the crystal's structure and ground state.", "The ground state's two gaps alone don't show whether spin–orbit coupling has inverted the bands.", "Without spin–orbit coupling, the gap in r²SCAN of a compound of Pb, Bi or Po can be far wider than the real one, as it is in PbTe and Bi₂Te₃."], "structure": {"cell": {"a": 6.379}, "sites": [["Hf", "4a", 0, 0, 0], ["Rh", "4c", 0.25, 0.25, 0.25], ["Bi", "4b", 0.5, 0.5, 0.5]], "relaxed_in": "r²SCAN", "starting_structure": "a calculated one, made by putting other elements into a structure from the Materials Project or the Crystallography Open Database and relaxing it with the learned potential PET-OMat"}, "values": {"mean_charges_e": {"Hf": 1.66, "Rh": -1.39, "Bi": -0.27}, "mean_basin_volumes_Å3": {"Hf": 15.6, "Rh": 22.4, "Bi": 26.9}}, "ground_state": {"method": "r²SCAN", "program": "our DFT code", "energy_above_hull_meV_per_atom": 0, "magnetic_order": "none"}, "run_times": {"this_property": ["Our DFT code, r²SCAN single point with Bader charges (3 atoms, 8×8×8 k-mesh): 6 s on 4 vCPUs (AMD EPYC)."]}}